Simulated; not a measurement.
{"formula": "CeNiV2O8", "space_group": "P-3m1", "property": "electric field gradients and quadrupole couplings", "method": {"name": "r²SCAN+U (U = 1 eV on Ce, 2.4 eV on Ni and 1 eV on V)", "program": "our DFT code", "known_error": "In our tests on 74 crystals, none a known magnet or with a U, 83 quadrupole couplings lay typically 10% from the measured ones, but small ones can be far off, and in four salts with nearly degenerate d orbitals Fe's Mössbauer splittings were mostly 1.6 to 3 times too large."}, "notes": ["The gradients are for atoms at rest. Vzz is the tensor's principal value of largest size. A coupling is the size of eQVzz/h, for the isotope's tabulated quadrupole moment Q (Stone, IAEA, INDC(NDS)-0833, 2021). A site's number counts its element's sites in the structure's order.", "Spin–orbit coupling is left out, which can move the gradients at and beside Ce. In our tests it moved some heavy elements' by next to nothing, and Bi's in Bi₂Se₃ by over half.", "The gradient at Ni is less sure than the known error says. In our repeats of gradients over 0.3 × 10²¹ V/m² that passed our other checks, our DFT code's and VASP's sizes differed by over a quarter at 17 of 48 sites of Ni and 12 of 44 of Ir, against 4% of all others.", "The gradients are those of the magnetic state, whose order, uneven filling of the orbitals or slight distortion can give a site a gradient or an asymmetry that the structure's symmetry forbids. Where it makes a site's atoms differ, the largest is given. An NQR line leaves out the hyperfine field of that order, which would split it.", "The remaining notes are on the crystal's structure and ground state.", "In our tests on oxides of divalent Mn or Ni, the gap in r²SCAN with a U was mostly too narrow, by up to 1.8 eV.", "r²SCAN+U can choose the wrong magnetic order, or give one to a crystal that really has none."], "caution": "Some of these results are doubtful; see the notes after them.", "values": {"sites": {"Ce": {"Vzz_1e21_V_per_m2": null}, "Ni": {"Vzz_1e21_V_per_m2": 0.066, "asymmetry": 0.0, "isotope": "61Ni", "quadrupole_coupling_size_MHz": 0.26, "highest_NQR_line_MHz": 0.13}, "V": {"Vzz_1e21_V_per_m2": -0.26, "asymmetry": 0.0, "Vzz_axis": "along c (towards a neighbouring O)", "isotope": "51V", "quadrupole_coupling_size_MHz": 0.322, "highest_NQR_line_MHz": 0.069}, "O1": {"Vzz_1e21_V_per_m2": -0.188, "asymmetry": 0.0, "isotope": "17O", "quadrupole_coupling_size_MHz": 0.116, "highest_NQR_line_MHz": 0.035}, "O2": {"Vzz_1e21_V_per_m2": 3.26, "asymmetry": 0.83, "isotope": "17O", "quadrupole_coupling_size_MHz": 2.02, "highest_NQR_line_MHz": 0.549}}}, "structure": {"cell": {"a": 5.734, "c": 5.851}, "sites": [["Ce", "1a", 0, 0, 0], ["Ni", "1b", 0, 0, 0.5], ["V", "2d", "1/3", "2/3", 0.3545], ["O", "2d", "1/3", "2/3", 0.6259], ["O", "6i", 0.1624, 0.8376, 0.2678]], "relaxed_in": "r²SCAN+U (U = 1 eV on Ce, 2.4 eV on Ni and 1 eV on V)", "starting_structure": "a calculated one from the Alexandria database"}, "ground_state": {"method": "r²SCAN+U", "program": "our DFT code", "energy_above_hull_meV_per_atom": 117, "magnetic_order": "ferromagnetic", "kind_of_order_is_decided_in_this_method": false}, "notes_on_the_results": {"notes": ["In 10²¹ V/m², Vzz comes out as −27.5 (asymmetry 0.00) at Ce. That isn't given as a value, since the f shell may be partly filled, and this calculation can't be relied on for which of its orbitals are filled.", "By Löwdin's projections, V's d orbitals hold 3.24 electrons, and dxy + dx²−y² − (dxz + dyz)/2 − dz² is −0.23, with z along the axis of Vzz. These counts move charge from anions to cations, so they compare only between sites with like neighbours, and to about 0.03 electron. A positive imbalance makes Vzz more positive, but uneven p orbitals, which aren't counted, often outweigh it.", "Where the asymmetry is near 1, Vzz's sign and axis say little.", "The remaining notes are on the crystal's structure and ground state.", "The magnetic order is undecided, since the lowest states are too close to rank with confidence.", "The gap depends on the order: in r²SCAN+U and on the same k-points, another state, with opposed spins and no net moment, has a gap that is 0.06 eV wider."]}, "run_times": {"this_property": ["Our DFT code, r²SCAN+U single point with electric field gradients (12 atoms, 384 k-points, spin-polarised): 14 s on 16 vCPUs (Intel Xeon).", "Our DFT code, r²SCAN+U single point (12 atoms, 384 k-points, spin-polarised): 14 s on 16 vCPUs (Intel Xeon).", "Together these used 7.5 vCPU-minutes."]}}